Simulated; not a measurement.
{"formula": "C10H11N3O", "space_group": "Cc", "property": "Bader charges", "method": {"name": "r²SCAN+rVV10, with Bader's analysis of the density", "program": "our DFT code", "known_error": "In our tests on over 100 crystals, our DFT code's and VASP's mean charges of an element differed by 0.01 e in the median, and by about 0.3 e at most, in perchlorates, where our DFT code's match a calculation with all the electrons."}, "notes": ["Sites are numbered by element in the order of the structure's list, and are given only where an element's atoms differ by 0.05 e or more.", "A Bader charge is not an oxidation state: in a salt it's usually smaller, and in an alloy it also counts how the atoms share the space.", "Our own script averages the atoms' charges, and gives any maximum of the density on a bond between two like atoms of a non-metal or metalloid to those atoms.", "The remaining notes are on the crystal's structure and ground state.", "In a crystal of molecules, the gap in r²SCAN+rVV10 was typically 35 to 45% narrower than by G₀W₀ in our tests."], "caution": "The crystal's structure or ground state is in some doubt; see the notes after the results.", "values": {"mean_charges_e": {"C": 0.3, "H": 0.11, "O": -1.22, "N": -1.0}, "charges_of_unlike_sites_e": {"C1": 1.51, "C2": -0.05, "C3": -0.03, "C4": -0.05, "C5": -0.04, "C6": -0.02, "C7": 0.64, "C8": 0.53, "C9": 0.55, "C10": -0.04, "H1": 0.04, "H2": 0.08, "H3": 0.11, "H4": 0.09, "H5": 0.06, "H6": 0.13, "H7": 0.06, "H8": 0.06, "H9": 0.5, "H10": 0.06, "H11": 0.02, "N1": -1.31, "N2": -0.79, "N3": -0.9}, "mean_basin_volumes_Å3": {"C": 10.3, "H": 5.9, "O": 17.2, "N": 13.6}}, "structure": {"cell": {"a": 8.799, "b": 12.635, "c": 8.866, "beta": 109.35}, "sites": [["C", "4a", 0, 0.0027, 0], ["C", "4a", 0.0105, 0.4071, 0.3796], ["C", "4a", 0.0986, 0.3822, 0.531], ["C", "4a", 0.1037, 0.0965, 0.067], ["C", "4a", 0.1395, 0.1736, 0.9715], ["C", "4a", 0.1714, 0.106, 0.2323], ["C", "4a", 0.2005, 0.4602, 0.6328], ["C", "4a", 0.2361, 0.2583, 0.0454], ["C", "4a", 0.262, 0.1951, 0.2948], ["C", "4a", 0.4115, 0.1675, 0.7577], ["H", "4a", 0.0157, 0.4884, 0.3408], ["H", "4a", 0.0986, 0.3023, 0.5766], ["H", "4a", 0.0957, 0.1681, 0.8423], ["H", "4a", 0.1503, 0.0456, 0.3094], ["H", "4a", 0.1988, 0.4605, 0.083], ["H", "4a", 0.2701, 0.3184, 0.9749], ["H", "4a", 0.31, 0.2074, 0.4231], ["H", "4a", 0.2888, 0.1374, 0.7017], ["H", "4a", 0.3731, 0.4062, 0.3005], ["H", "4a", 0.4069, 0.2464, 0.8059], ["H", "4a", 0.4637, 0.1746, 0.6615], ["O", "4a", 0.0167, 0.0815, 0.5733], ["N", "4a", 0.2934, 0.2709, 0.2041], ["N", "4a", 0.2951, 0.4378, 0.7751], ["N", "4a", 0.3895, 0.4806, 0.3534]], "relaxed_in": "r²SCAN+rVV10", "starting_structure": "a measured one from the Crystallography Open Database"}, "ground_state": {"method": "r²SCAN+rVV10", "program": "our DFT code", "energy_above_hull_meV_per_atom": 244, "magnetic_order": "none"}, "notes_on_the_results": {"notes": ["The basins leave out 3% of the cell, where the density is under 0.001 electrons per bohr³.", "The remaining notes are on the crystal's structure and ground state.", "Its volume ends 9% smaller and its cell's a ends 8% shorter than in the measured structure from which it began. The calculation leaves out thermal and zero-point expansion."]}, "run_times": {"this_property": ["Our DFT code, r²SCAN+rVV10 single point with Bader charges (50 atoms, 84 k-points): 38 s on 16 vCPUs (AMD EPYC)."]}}